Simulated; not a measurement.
{"formula": "Ra2PtThO6", "space_group": "Fm-3m", "property": "electric field gradients and quadrupole couplings", "method": {"name": "r²SCAN", "program": "dft", "known_error": "In our tests on 74 crystals, 83 quadrupole couplings of various elements lay typically 10% from the measured ones, and within 25% four times in five, though small ones can be far off."}, "notes": ["The gradients are for atoms at rest. Vzz is the tensor's principal value of largest size. A coupling is the size of eQVzz/h, for the isotope's tabulated quadrupole moment Q (Stone, IAEA, INDC(NDS)-0833, 2021).", "Spin–orbit coupling is left out, which can move the gradients at and beside Pt and Th. In our tests it moved some heavy elements' by next to nothing, and Bi's in Bi₂Se₃ by over half.", "The remaining notes are on the crystal's structure and ground state.", "Nearly all the compounds of Ra from which the hull is built are copies of like elements' compounds, so a missing competing phase is likelier than usual.", "In our tests on compounds of Rh, Ir, Pd, Pt or Au with oxygen or a halogen, the gap in r²SCAN was typically 30 to 50% narrower than HSE06's, which may itself be too wide.", "With spin–orbit coupling a gap in r²SCAN is usually too narrow, so it needn't be nearer the real one than the gap without."], "structure": {"cell": {"a": 8.614}, "sites": [["Ra", "8c", 0.25, 0.25, 0.25], ["Pt", "4a", 0, 0, 0], ["Th", "4b", 0.5, 0.5, 0.5], ["O", "24e", 0.2361, 0, 0]], "relaxed_in": "r²SCAN", "starting_structure": "a guess, made by putting other elements into another crystal's structure, with its cell estimated from like compounds, by learned potentials and a fit to DFT's volumes"}, "values": {"sites": {"Ra": {"Vzz_1e21_V_per_m2": 0.0}, "Pt": {"Vzz_1e21_V_per_m2": 0.0}, "Th": {"Vzz_1e21_V_per_m2": 0.0}, "O": {"Vzz_1e21_V_per_m2": 9.73, "asymmetry": 0.0, "Vzz_axis": "along ⟨100⟩ (along its bonds to Pt and Th)", "isotope": "17O", "quadrupole_coupling_size_MHz": 6.02, "highest_NQR_line_MHz": 1.81}}}, "ground_state": {"method": "r²SCAN", "program": "dft", "energy_above_hull_meV_per_atom": 0, "magnetic_order": "none"}, "notes_on_the_results": {"notes": ["Among the atoms of O, Vzz lies along 3 different directions.", "By Löwdin's projections, O's p orbital along the axis of Vzz holds 1.47 electrons, and the two across it 1.72 each on average. These counts move charge from anions to cations, so they compare only between sites with like neighbours, and to about 0.03 electron. In our tests such counts followed large changes of a gradient, but not always those of about 10%."]}, "run_times": {"this_property": ["r²SCAN single point with electric field gradients (10 atoms, 6×6×6 k-mesh): 13 s on 4 vCPUs (Intel Xeon).", "r²SCAN single point (10 atoms, 6×6×6 k-mesh): 15 s on 4 vCPUs (Intel Xeon).", "Together these used 1.9 vCPU-minutes."]}}